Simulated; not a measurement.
{"material": "amorphous SiO₂/largely crystalline HfO₂ with an oxide layer of 75% B and 25% La", "family": "dipole layers between amorphous silica and largely crystalline hafnia", "design": {"dopant": "B", "codopant": "La", "share": 25}, "added_cations_1e14_per_cm2": {"B": 5.44, "La": 1.81}, "method": "Learned potentials made this structure. NEP89 quenched the two films, and PET-MAD relaxed them, and then, with every mass set to 25 u, melted the middle of the stack at 5000 K, held it at 3200 K for 4.5 ps, cooled it to 1400 K in 9 ps and then to 100 K, and relaxed it. r²SCAN at 500 eV (PAW, Γ point, dipole correction) then relaxed it for up to 12 steps, towards 0.12 eV/Å. Atoms tagged 0 stayed where the potentials put them, and those tagged 2 moved as one body. The undoped stacks' and crystalline oxides' values were calculated beforehand in the DFT code, with the same PAW files. A threshold shift is the vacuum step of a blank, which is the same stack with a layer of HfO₂, less this stack's.", "check_against_measurements": "This method missed its check: for six elements, differences between mean shifts were 0.32 V off, where 0.25 was allowed and predicting no change gives 0.44. That supports a large change's direction, and not its size. The other quantities are unchecked.", "limits": "There is no silicon channel, gate metal or fixed charge, and the layer was put at the interface by hand. The potentials have no explicit long-range electrostatics. PET-MAD's energies favour large dipoles more than r²SCAN's do, so it probably exaggerates differences between layers. The slab's free faces can set its gap. The melt's height is fixed by an assumed volume for each oxide, which the added thickness mostly repeats.", "note": "This is one small glass. Its step scatters from glass to glass by 0.6 to 1.2 V, depending on the layer, so only the mean of many is a prediction. A state's shares are as the DFT code divides it among the atoms, and another division would give other shares.", "zero_of_the_shifts": "The blank only adds HfO₂ to HfO₂, which should shift nothing, yet its vacuum step lies 0.26 ± 0.05 V from that of the stack with no layer, for an unknown cause. So the zero of these shifts is unsure by about that much, and those from the blank were mostly more negative than the measured ones.", "threshold_shift_of_all_cells_V": {"mean": -0.348, "standard_error": 0.078, "cells": 126, "mean_from_the_stack_with_no_layer": -0.085}, "r2SCAN": {"vacuum_step_hafnia_less_silica_eV": -0.995, "slab_gap_eV": 4.553, "highest_filled_state_shares": {"O": 0.95, "Si": 0.0, "Hf": 0.04, "B": 0.0, "La": 0.0}, "lowest_empty_state_shares": {"O": 0.4, "Si": 0.0, "Hf": 0.6, "B": 0.0, "La": 0.0}, "threshold_shift_V": -0.628, "largest_force_left_eV_per_angstrom": 0.155, "dopants": {"B": {"effective_coordination_number": 2.95, "oxygen_bond_angstrom": 1.373, "share_of_its_oxygens_on_Si": 0.19, "share_of_its_oxygens_on_Hf": 0.56}, "La": {"effective_coordination_number": 3.97, "oxygen_bond_angstrom": 2.348, "share_of_its_oxygens_on_Si": 0.12, "share_of_its_oxygens_on_Hf": 0.5}}, "Si_O_Si_bridges": 45, "oxygens_on_one_Si": 6, "O_O_bonds": 0}, "structure_from_the_learned_potentials": {"cell_angstrom": [10.5, 10.5, 29.0], "elements": "O Si O Si O O O Si Si Si Si O O O O O O O Si O O O O O O O O Si Si O O O Si Si Si Si O O O O O Si O Si Si O O Si O O O Si Si Si O O Si O O O O O O O O O O Si Si O O Si O O O O Hf O Hf O Hf O O O O O O O Hf O O O O Hf O Hf Hf Hf Hf Hf O O O O O O O O Hf Hf O O O O O O O O Hf Hf O O Hf O Hf O O Hf O Hf O Hf O O Hf O Hf O Hf Hf O Hf O O O O B O O B O O O O B O O La B B O B O La", "tags": "11100011011101111000110011011101001011001111000111100000000100000100000112211211111112122112122122112222121111211122211212222222211211212212112211111111111111111111", "positions_angstrom": [[7.926, 9.604, 16.523], [3.105, 1.81, 12.232], [6.542, 2.406, 10.293], [8.991, 2.382, 6.483], [5.299, 9.043, 7.382], [9.316, 6.219, 5.397], [2.216, 0.969, 13.293], [8.75, 0.578, 11.731], [4.609, 7.704, 7.965], [2.113, 4.57, 11.564], [6.237, 2.2, 11.925], [1.909, 9.633, 9.854], [9.418, 9.768, 7.744], [10.197, 1.189, 12.193], [6.948, 5.633, 9.826], [9.507, 4.772, 15.391], [1.093, 7.187, 10.9], [3.86, 3.095, 8.27], [1.38, 1.75, 6.842], [6.755, 5.609, 5.389], [2.651, 3.364, 12.523], [4.922, 7.594, 9.555], [10.026, 8.776, 5.396], [5.055, 3.831, 6.13], [6.345, 3.486, 12.915], [8.653, 0.928, 10.134], [8.08, 2.36, 7.837], [8.589, 8.144, 13.022], [10.336, 6.186, 11.258], [9.226, 6.916, 12.141], [10.437, 7.407, 7.594], [7.413, 1.199, 12.422], [5.292, 5.45, 6.063], [2.692, 6.386, 6.414], [2.495, 0.588, 9.442], [8.342, 5.941, 9.023], [4.36, 5.122, 9.648], [9.638, 5.57, 9.922], [0.071, 2.704, 6.755], [8.96, 0.892, 5.778], [2.035, 4.238, 9.985], [0.711, 0.315, 13.158], [0.596, 4.963, 12.058], [0.944, 8.809, 10.84], [9.948, 10.167, 6.246], [8.339, 5.241, 7.582], [8.464, 3.611, 5.564], [7.488, 1.555, 9.186], [8.762, 9.536, 12.201], [0.988, 9.403, 12.336], [4.717, 1.63, 12.207], [4.161, 2.634, 6.748], [5.199, 0.071, 7.897], [8.218, 5.172, 5.963], [0.951, 0.298, 6.244], [2.693, 2.35, 6.076], [10.4, 7.28, 5.964], [2.547, 5.174, 7.507], [3.906, 0.121, 8.875], [10.047, 8.891, 10.038], [8.208, 7.57, 8.863], [5.4, 6.366, 7.43], [3.919, 6.022, 5.38], [6.625, 0.3, 8.604], [1.715, 1.569, 8.405], [2.58, 1.479, 10.761], [4.995, 1.237, 6.771], [9.597, 8.398, 8.594], [3.162, 4.442, 8.835], [3.12, 7.67, 7.308], [1.366, 6.71, 5.562], [5.46, 6.168, 10.19], [3.219, 4.189, 16.53], [1.87, 9.715, 23.616], [1.87, 6.217, 23.62], [7.832, 1.308, 18.533], [4.0, 4.439, 19.607], [1.868, 2.715, 23.617], [4.213, 1.009, 19.384], [3.144, 6.215, 19.365], [1.224, 2.675, 17.947], [8.322, 6.5, 19.088], [10.366, 2.676, 19.814], [5.257, 2.681, 20.026], [10.375, 8.493, 17.723], [4.275, 4.467, 21.607], [5.598, 6.115, 19.897], [9.524, 4.473, 21.606], [3.02, 7.966, 23.192], [3.005, 8.297, 17.53], [0.338, 9.73, 19.958], [9.528, 7.965, 21.607], [0.149, 0.863, 17.882], [3.017, 0.966, 23.189], [6.795, 0.968, 21.803], [6.907, 2.651, 17.295], [0.434, 9.715, 22.087], [5.685, 6.217, 22.091], [1.639, 9.841, 18.205], [9.517, 4.685, 19.414], [9.521, 0.972, 21.604], [1.55, 4.467, 21.802], [9.561, 9.719, 23.555], [9.559, 2.72, 23.556], [4.982, 5.914, 16.622], [9.562, 6.217, 23.562], [5.507, 9.857, 19.881], [9.407, 8.07, 14.441], [9.82, 9.329, 15.869], [6.622, 5.937, 18.149], [6.799, 4.468, 21.801], [2.063, 7.042, 15.664], [7.7, 4.153, 18.468], [2.637, 3.073, 19.358], [4.271, 0.967, 21.606], [7.122, 6.217, 23.62], [4.312, 9.718, 23.564], [10.436, 0.174, 14.545], [6.81, 9.905, 18.188], [8.266, 0.968, 23.188], [3.045, 9.64, 19.655], [4.312, 6.214, 23.56], [8.271, 7.966, 23.191], [1.554, 7.966, 21.801], [3.017, 4.465, 23.191], [7.118, 2.719, 23.618], [6.802, 7.966, 21.802], [5.681, 2.718, 22.09], [7.12, 9.716, 23.617], [9.632, 7.944, 19.479], [5.873, 8.006, 17.982], [5.682, 9.716, 22.092], [8.283, 9.506, 19.514], [0.182, 6.269, 20.03], [0.432, 2.717, 22.088], [7.334, 5.006, 14.382], [8.269, 4.468, 23.19], [1.546, 0.966, 21.8], [9.448, 0.801, 19.513], [0.434, 6.218, 22.091], [2.687, 1.045, 17.946], [4.155, 7.918, 19.329], [4.276, 7.972, 21.61], [4.308, 2.716, 23.559], [7.042, 7.968, 13.322], [6.304, 3.09, 15.353], [9.772, 3.478, 15.934], [5.523, 0.992, 17.736], [4.325, 6.144, 13.963], [2.224, 8.155, 16.371], [8.753, 2.745, 16.417], [5.334, 6.254, 11.798], [3.019, 5.794, 12.067], [1.529, 9.328, 16.12], [8.22, 5.32, 15.403], [0.609, 3.102, 15.91], [5.216, 4.065, 17.862], [5.933, 7.403, 15.085], [4.263, 6.058, 12.63], [6.64, 3.787, 14.237], [0.305, 4.466, 18.023], [4.405, 4.71, 16.861], [7.756, 6.189, 16.341], [1.84, 5.036, 14.893]]}, "structure_after_r2SCAN": {"cell_angstrom": [10.5, 10.5, 29.0], "elements": "O Si O Si O O O Si Si Si Si O O O O O O O Si O O O O O O O O Si Si O O O Si Si Si Si O O O O O Si O Si Si O O Si O O O Si Si Si O O Si O O O O O O O O O O Si Si O O Si O O O O Hf O Hf O Hf O O O O O O O Hf O O O O Hf O Hf Hf Hf Hf Hf O O O O O O O O Hf Hf O O O O O O O O Hf Hf O O Hf O Hf O O Hf O Hf O Hf O O Hf O Hf O Hf Hf O Hf O O O O B O O B O O O O B O O La B B O B O La", "tags": "11100011011101111000110011011101001011001111000111100000000100000100000112211211111112122112122122112222121111211122211212222222211211212212112211111111111111111111", "positions_angstrom": [[8.499, 9.659, 16.403], [3.225, 1.814, 12.17], [6.622, 2.411, 10.26], [8.991, 2.382, 6.483], [5.299, 9.043, 7.382], [9.316, 6.219, 5.397], [2.375, 0.921, 13.205], [8.83, 0.531, 11.693], [4.609, 7.704, 7.965], [2.153, 4.567, 11.567], [6.354, 2.215, 11.888], [1.911, 9.623, 9.802], [9.418, 9.768, 7.744], [10.315, 1.124, 12.068], [6.947, 5.619, 9.801], [10.073, 4.867, 15.269], [1.136, 7.142, 10.845], [3.86, 3.095, 8.27], [1.38, 1.75, 6.842], [6.755, 5.609, 5.389], [2.741, 3.352, 12.48], [4.923, 7.599, 9.55], [10.026, 8.776, 5.396], [5.055, 3.831, 6.13], [6.461, 3.513, 12.831], [8.684, 0.857, 10.093], [8.08, 2.36, 7.837], [8.744, 8.11, 13.064], [10.367, 6.152, 11.231], [9.25, 6.904, 12.079], [10.437, 7.407, 7.594], [7.526, 1.211, 12.395], [5.292, 5.45, 6.063], [2.692, 6.386, 6.414], [2.496, 0.583, 9.427], [8.342, 5.941, 9.023], [4.36, 5.124, 9.648], [9.65, 5.548, 9.896], [0.071, 2.704, 6.755], [8.96, 0.892, 5.778], [2.045, 4.25, 9.987], [0.86, 0.31, 13.046], [0.638, 4.949, 12.046], [0.989, 8.765, 10.798], [9.948, 10.167, 6.246], [8.339, 5.241, 7.582], [8.464, 3.611, 5.564], [7.525, 1.529, 9.173], [8.802, 9.506, 12.217], [1.103, 9.361, 12.286], [4.831, 1.636, 12.154], [4.161, 2.634, 6.748], [5.199, 0.071, 7.897], [8.218, 5.172, 5.963], [0.951, 0.298, 6.244], [2.693, 2.35, 6.076], [10.4, 7.28, 5.964], [2.547, 5.174, 7.507], [3.906, 0.121, 8.875], [10.071, 8.858, 10.037], [8.208, 7.57, 8.863], [5.4, 6.366, 7.43], [3.919, 6.022, 5.38], [6.625, 0.3, 8.604], [1.715, 1.569, 8.405], [2.651, 1.496, 10.718], [4.995, 1.237, 6.771], [9.597, 8.398, 8.594], [3.162, 4.442, 8.835], [3.12, 7.67, 7.308], [1.366, 6.71, 5.562], [5.472, 6.17, 10.161], [3.635, 4.187, 16.512], [2.498, 9.827, 23.384], [2.499, 6.329, 23.388], [8.429, 1.401, 18.347], [4.6, 4.555, 19.405], [2.497, 2.826, 23.384], [4.798, 1.151, 19.166], [3.725, 6.336, 19.164], [1.905, 2.798, 17.714], [8.944, 6.633, 18.729], [11.0, 2.812, 19.59], [5.912, 2.79, 19.791], [11.039, 8.541, 17.523], [4.903, 4.579, 21.375], [6.198, 6.222, 19.652], [10.153, 4.584, 21.374], [3.649, 8.078, 22.96], [3.65, 8.467, 17.199], [0.958, 9.847, 19.722], [10.157, 8.077, 21.375], [0.785, 1.015, 17.686], [3.646, 1.077, 22.957], [7.424, 1.08, 21.571], [7.441, 2.74, 17.132], [1.063, 9.827, 21.855], [6.314, 6.328, 21.859], [2.24, 9.988, 17.961], [10.143, 4.784, 19.164], [10.15, 1.083, 21.372], [2.178, 4.579, 21.57], [10.19, 9.831, 23.323], [10.188, 2.831, 23.324], [5.317, 5.977, 16.53], [10.191, 6.329, 23.33], [6.107, 9.933, 19.687], [9.798, 8.036, 14.308], [10.304, 9.284, 15.713], [7.234, 6.02, 17.879], [7.428, 4.58, 21.569], [2.585, 7.242, 15.402], [8.284, 4.253, 18.282], [3.305, 3.093, 19.217], [4.9, 1.078, 21.374], [7.75, 6.328, 23.388], [4.94, 9.83, 23.332], [10.643, 0.244, 14.458], [7.41, 10.011, 18.046], [8.895, 1.079, 22.956], [3.653, 9.742, 19.395], [4.94, 6.326, 23.328], [8.9, 8.078, 22.959], [2.183, 8.078, 21.568], [3.646, 4.576, 22.958], [7.747, 2.831, 23.386], [7.43, 8.077, 21.57], [6.31, 2.83, 21.858], [7.749, 9.827, 23.385], [10.238, 8.047, 19.261], [6.421, 8.104, 17.716], [6.311, 9.828, 21.859], [8.912, 9.615, 19.32], [0.768, 6.367, 19.801], [1.06, 2.829, 21.855], [8.057, 4.696, 14.047], [8.898, 4.579, 22.958], [2.174, 1.078, 21.568], [10.073, 0.926, 19.29], [1.062, 6.33, 21.859], [3.322, 1.162, 17.683], [4.758, 8.017, 19.103], [4.905, 8.084, 21.377], [4.937, 2.828, 23.327], [7.247, 7.913, 13.567], [6.685, 3.167, 15.246], [10.286, 3.527, 15.735], [6.106, 1.061, 17.546], [4.524, 5.976, 13.952], [2.754, 8.347, 16.119], [9.23, 2.821, 16.168], [5.381, 6.285, 11.764], [3.073, 5.77, 12.132], [2.06, 9.515, 15.88], [8.711, 5.246, 15.116], [1.111, 3.116, 15.716], [5.769, 4.112, 17.645], [5.754, 7.666, 15.113], [4.371, 5.989, 12.626], [7.049, 3.76, 14.081], [0.948, 4.586, 17.779], [4.856, 4.721, 16.733], [8.058, 6.064, 15.983], [2.201, 5.15, 14.849]]}, "run_times": ["melt and quench of 2 cells with the learned potential PET-MAD, 64 runs (164 atoms): 2,804 to 8,060 s each on 4 vCPUs (AMD EPYC, Intel Xeon).", "r²SCAN relaxation, 128 runs (164 atoms): 140 to 1,223 s each on 16 vCPUs (AMD EPYC, Intel Xeon).", "HSE06 single point, 4 runs (164 atoms): 433 to 554 s each on 16 vCPUs (AMD EPYC)."]}